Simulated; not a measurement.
{"formula": "NiPd5Ga2", "space_group": "Pbam", "property": "Bader charges", "method": {"name": "r²SCAN, with Bader's analysis of the density", "program": "our DFT code", "known_error": "In our tests on over 100 crystals, our DFT code's and VASP's mean charges of an element differed by 0.01 e in the median, and by about 0.3 e at most, in perchlorates, where our DFT code's match a calculation with all the electrons."}, "notes": ["A Bader charge is not an oxidation state: in a salt it's usually smaller, and in an alloy it also counts how the atoms share the space.", "Our own script averages the atoms' charges, and gives any maximum of the density on a bond between two like atoms of a non-metal or metalloid to those atoms.", "Electrons between the atoms, as in an electride, count as an atom's unless the density has a maximum there.", "The remaining notes are on the crystal's structure and ground state.", "r²SCAN can give a metal moments that are too large, or that the real one lacks, and can choose the wrong order."], "values": {"mean_charges_e": {"Ni": 0.3, "Pd": -0.33, "Ga": 0.68}, "mean_basin_volumes_Å3": {"Ni": 10.9, "Pd": 15.8, "Ga": 11.6}}, "structure": {"cell": {"a": 5.378, "b": 10.593, "c": 3.982}, "sites": [["Ni", "2a", 0, 0, 0], ["Pd", "2c", 0, 0.5, 0], ["Pd", "4g", 0.0821, 0.2349, 0], ["Pd", "4h", 0.2024, 0.8875, 0.5], ["Ga", "4h", 0.193, 0.6319, 0.5]], "relaxed_in": "r²SCAN", "starting_structure": "a calculated one from the Alexandria database"}, "ground_state": {"method": "r²SCAN", "program": "our DFT code", "energy_above_hull_meV_per_atom": 66, "magnetic_order": "ferromagnetic"}, "run_times": {"this_property": ["Our DFT code, r²SCAN single point with Bader charges, with its SCF unconverged (16 atoms, 400 k-points, spin-polarised): 2.0 min on 16 vCPUs (AMD EPYC).", "Our DFT code, r²SCAN single point with Bader charges (16 atoms, 400 k-points, spin-polarised): 5.7 min on 32 vCPUs (Intel Xeon).", "Together these used 3.6 vCPU-hours."]}}